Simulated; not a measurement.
{"formula": "MgHgCd2Se4", "space_group": "I-42m", "property": "point defect", "of": {"defect": "Mg vacancy"}, "method": {"name": "HSE06 supercell at one k-point, with the atoms held where r²SCAN+rVV10 left them after a search in PBEsol, and corrected for its size", "program": "VASP 6.6.1, with our DFT code for the band gap and the permittivities, and pydefect 0.10.1 for the correction", "known_error": "This sort of defect wasn't checked systematically, but donors' levels deeper than 0.1 eV were 0.3 eV from measured ones on average, and anion vacancies' 0.5 eV."}, "notes": ["Charges from +4 to −2 were calculated, in a supercell of 48 atoms whose images lie 11.3 Å apart. There, at one mean-value k-point, away from Γ, VASP relaxed 39 defect structures with PBEsol, and then, with r²SCAN+rVV10, the best at each charge that the defect held. A relaxation stops, often at its first step in the second functional, once it is predicted to gain under 4 meV more in the first or 8 meV in the second, and that gain is counted. One that runs out of steps may have up to 50 meV left. The size correction (after Kumagai and Oba) uses a static permittivity of 10.7 to 11.7 by axis.", "At a charge of 0 or above, the vacancy's holes can bond the anions around it in many ways. So further starting structures brought those anions together, or moved one towards the empty site. The most promising new structures, if any, were also relaxed in r²SCAN+rVV10, and count where it finds them clearly lower. A still lower one isn't ruled out.", "The remaining notes are on the crystal's structure and ground state.", "Without spin–orbit coupling, a narrow gap in r²SCAN+rVV10 of a compound of Sb, Te, Hg or Tl can be too wide as well as too narrow.", "With spin–orbit coupling a gap in r²SCAN+rVV10 is usually too narrow, so it needn't be nearer the real one than the gap without."], "structure": {"cell": {"a": 6.058, "c": 12.167}, "sites": [["Mg", "2a", 0, 0, 0], ["Hg", "2b", 0, 0, 0.5], ["Cd", "4d", 0, 0.5, 0.25], ["Se", "8i", 0.2424, 0.2424, 0.1233]], "relaxed_in": "r²SCAN+rVV10", "starting_structure": "a calculated one from the Alexandria database"}, "values": {"host_band_gap_eV": 1.61, "stable_charges": [2, 0, -2], "transition_levels": [{"charges": "+2/0", "above_valence_band_eV": 0.6, "below_conduction_band_eV": 1.0}, {"charges": "0/-2", "above_valence_band_eV": 1.02, "below_conduction_band_eV": 0.58}]}, "ground_state": {"method": "r²SCAN+rVV10", "program": "our DFT code", "energy_above_hull_meV_per_atom": 18, "magnetic_order": "none"}, "notes_on_the_results": {"notes": ["VASP then ran HSE06 on eight of the defect's structures and on the perfect cell, with the atoms held. Those are the states that were stable in r²SCAN or might become so, and the hybrid hasn't tested any other charge. The valence-band top is the perfect cell's highest level, moved by r²SCAN's step from its k-point to the true top, and the gap of 1.6 eV is HSE06's by our DFT code. These values leave out spin–orbit coupling, which narrows the ground state's gap by 0.10 eV.", "As the Fermi level rises through the gap, the defect's charge goes from +2 to 0, then −2. (+2/0) lies 0.60 eV above the valence-band top and 1.00 eV below the conduction-band bottom. It takes more than one electron at once (negative U), and there the charge +1 lies 0.47 eV higher. (0/−2) lies 1.02 eV above the valence-band top and 0.58 eV below the conduction-band bottom. It takes more than one electron at once (negative U), and there the charge −1 lies 0.34 eV higher.", "Counting from the valence-band top, the study from r²SCAN+rVV10's energies, in the same gap, has (+2/0) at 0.44 eV; (0/−2) at 0.84 eV.", "At a charge of −2, its 4 nearest Se (at first 2.56 Å away) move about 0.25 Å inwards. At a charge of 0, its 4 nearest Se (at first 2.56 Å away) move by 0.2 to 0.6 Å inwards, and two Se have formed a bond of 2.41 Å. At a charge of +2, its 4 nearest Se (at first 2.56 Å away) move about 0.55 Å inwards, and 4 atoms have between them formed 2 Se–Se bonds of 2.41 Å."]}, "run_times": {"this_property": ["Our DFT code, r²SCAN single point, 2 runs (8 atoms): 9 s (75 k-points) and 14 s (200 k-points) on 4 vCPUs (AMD EPYC).", "Our DFT code, r²SCAN single point with band energies, 3 runs (8 atoms, 75 k-points): from 8 s (bands at 4 k-points) to 16 s (bands at 49 k-points) on 4 vCPUs (AMD EPYC), summing to 36 s.", "Our DFT code, HSE06 single point (8 atoms, 75 k-points): 49 s on 16 vCPUs (AMD EPYC).", "Our DFT code, r²SCAN DFPT Γ-point phonons, permittivity and Born charges with their ground state (8 atoms, 5×5×5 k-mesh, 8×8×8 k-mesh for the density and further k-points of its own for the field's response): 88 s on 16 vCPUs (AMD EPYC).", "pydefect, finite-size charge corrections, 50 runs: 2 to 3 s each on 4 vCPUs, summing to 1.8 min.", "Its runs, timed or not, include those on the perfect crystal, and the semilocal search for the defect's structures."]}}